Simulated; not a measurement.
{"formula": "ScPtGa", "space_group": "Pnma", "property": "Bader charges", "method": {"name": "r²SCAN, with Bader's analysis of the density", "program": "our DFT code", "known_error": "In our tests on over 100 crystals, our DFT code's and VASP's mean charges of an element differed by 0.01 e in the median, and by about 0.3 e at most, in perchlorates, where our DFT code's match a calculation with all the electrons."}, "notes": ["A Bader charge is not an oxidation state: in a salt it's usually smaller, and in an alloy it also counts how the atoms share the space.", "Our own script averages the atoms' charges, and gives any maximum of the density on a bond between two like atoms of a non-metal or metalloid to those atoms.", "Electrons between the atoms, as in an electride, count as an atom's unless the density has a maximum there.", "The values leave out spin–orbit coupling."], "structure": {"cell": {"a": 6.357, "b": 4.335, "c": 7.514}, "sites": [["Sc", "4c", 0.0094, 0.25, 0.2082], ["Pt", "4c", 0.2681, 0.25, 0.9081], ["Ga", "4c", 0.1874, 0.25, 0.5789]], "relaxed_in": "r²SCAN", "starting_structure": "a calculated one from the Materials Project"}, "values": {"mean_charges_e": {"Sc": 1.65, "Pt": -1.83, "Ga": 0.18}, "mean_basin_volumes_Å3": {"Sc": 10.8, "Pt": 26.0, "Ga": 14.9}}, "ground_state": {"method": "r²SCAN", "program": "our DFT code", "energy_above_hull_meV_per_atom": 0, "magnetic_order": "none"}, "run_times": {"this_property": ["Our DFT code, r²SCAN single point with Bader charges (12 atoms, 420 k-points): 45 s on 4 vCPUs (AMD EPYC)."]}}